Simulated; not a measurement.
{"series": "Binding of C₂H₃O₂⁻, to give Au(I) with n × acetate, at a net charge of +1 − n", "what_changes": "the number of ligands, n", "about": "These values are gathered from the members' own records, and the series may have further members that aren't given here. A pair of members is compared in the methods that have both. The methods disagree on it if two put it in opposite orders, each by more than any stated margin, and it's otherwise too close to tell if one is within that margin. Signs are counted likewise. A percentage is null where the mean size is within the margin. Agreement between methods doesn't show that they're right.", "quantities": [{"quantity": "log₁₀ K of binding, with 12 outer waters", "methods_and_checks": ["Single points in def2-TZVPD and SMD water, with any CCSD(T) in a local approximation (DLPNO) and near its basis limit, on B3LYP-D4's structures and vibrations of the lowest forms that a learned potential proposed, at 25 °C. Any CCSD(T) has ωB97M-V's outer waters. All methods share their arrangements, which scatter by about 6 kJ/mol a solute, so small differences between members may be chance. Against 553 binding constants that were measured, or follow from measured constants, ωB97M-V's values with 12 outer waters were 2.5 powers of ten off on average (50% of their mean size), with a mean error of +1.8. The other methods' average misses were: PBE0-D3(BJ) 3.3, r²SCAN-D4 2.9, CCSD(T) 2.5 (on 131). Between like-charged cases that differ only in the ion or the ligand, the 2741 changes were off by 67% of their measured mean size, and 92% of the 1754 of a power of ten or more had the right sign. Within one oxidation state, the 2708 changes were off by 67% of their measured mean size, and 92% of the 1736 of a power of ten or more had the right sign. The check of ωB97M-V, whose marks were 2 powers of ten, 50% and 85%, was missed."], "members": [{"member": "n = 1", "note": "[Au(H₂O)₂]⁺ + C₂H₃O₂⁻ ⇌ [Au(C₂H₃O₂)(H₂O)] + H₂O.", "ωB97M-V": 4.8, "PBE0-D3(BJ)": 3.5, "r²SCAN-D4": 4.4, "CCSD(T)": 6.6}, {"member": "n = 2", "note": "[Au(C₂H₃O₂)(H₂O)] + C₂H₃O₂⁻ ⇌ [Au(C₂H₃O₂)₂]⁻ + H₂O.", "ωB97M-V": 1.6, "PBE0-D3(BJ)": 1.4, "r²SCAN-D4": 0.9, "CCSD(T)": 2.4}], "agreement": {"margin": 0.5, "all methods": {"on_each_member's_sign": {"agree": 2, "disagree": 0}, "on_each_pair's_order": {"agree": 1, "disagree": 0}}, "PBE0-D3(BJ) against ωB97M-V": {"on_each_member's_sign": {"agree": 2, "disagree": 0}, "on_each_pair's_order": {"agree": 1, "disagree": 0}, "mean_difference": -0.75, "mean_absolute_difference_as_percent_of_the_mean_size": 23.4, "mean_absolute_difference_in_changes_between_members_as_percent_of_their_mean_size": 34.4}, "r²SCAN-D4 against ωB97M-V": {"on_each_member's_sign": {"agree": 2, "disagree": 0}, "on_each_pair's_order": {"agree": 1, "disagree": 0}, "mean_difference": -0.55, "mean_absolute_difference_as_percent_of_the_mean_size": 17.2, "mean_absolute_difference_in_changes_between_members_as_percent_of_their_mean_size": 9.4}, "CCSD(T) against ωB97M-V": {"on_each_member's_sign": {"agree": 2, "disagree": 0}, "on_each_pair's_order": {"agree": 1, "disagree": 0}, "mean_difference": 1.3, "mean_absolute_difference_as_percent_of_the_mean_size": 40.6, "mean_absolute_difference_in_changes_between_members_as_percent_of_their_mean_size": 31.3}}}, {"quantity": "log₁₀ K of binding, with no outer waters", "methods_and_checks": ["Single points in def2-TZVPD and SMD water, with any CCSD(T) in a local approximation (DLPNO) and near its basis limit, on B3LYP-D4's structures and vibrations of the lowest forms that a learned potential proposed, at 25 °C. Each species' form was chosen by ωB97M-V, allowing for outer waters, and so needn't be its lowest without them, or in another method. Against 553 binding constants that were measured, or follow from measured constants, ωB97M-V's values with no outer waters were 9.3 powers of ten off on average (185% of their mean size), with a mean error of +9.3. The other methods' average misses were: PBE0-D3(BJ) 10.0, r²SCAN-D4 10.1, LC-ωPBE-D3(BJ) 10.4, CCSD(T) 9.1 (on 188). Between like-charged cases that differ only in the ion or the ligand, the 2741 changes were off by 121% of their measured mean size, and 93% of the 1754 of a power of ten or more had the right sign. Within one oxidation state, the 2708 changes were off by 120% of their measured mean size, and 93% of the 1736 of a power of ten or more had the right sign. The check of ωB97M-V, whose marks were 2 powers of ten, 50% and 85%, was missed."], "members": [{"member": "n = 1", "note": "[Au(H₂O)₂]⁺ + C₂H₃O₂⁻ ⇌ [Au(C₂H₃O₂)(H₂O)] + H₂O.", "ωB97M-V": 9.6, "PBE0-D3(BJ)": 10.4, "r²SCAN-D4": 11.6, "LC-ωPBE-D3(BJ)": 9.6, "CCSD(T)": 11.3}, {"member": "n = 2", "note": "[Au(C₂H₃O₂)(H₂O)] + C₂H₃O₂⁻ ⇌ [Au(C₂H₃O₂)₂]⁻ + H₂O.", "ωB97M-V": 7.3, "PBE0-D3(BJ)": 7.8, "r²SCAN-D4": 8.7, "LC-ωPBE-D3(BJ)": 7.4, "CCSD(T)": 8.0}], "agreement": {"margin": 0.5, "all methods": {"on_each_member's_sign": {"agree": 2, "disagree": 0}, "on_each_pair's_order": {"agree": 1, "disagree": 0}}, "PBE0-D3(BJ) against ωB97M-V": {"on_each_member's_sign": {"agree": 2, "disagree": 0}, "on_each_pair's_order": {"agree": 1, "disagree": 0}, "mean_difference": 0.65, "mean_absolute_difference_as_percent_of_the_mean_size": 7.7, "mean_absolute_difference_in_changes_between_members_as_percent_of_their_mean_size": 13.0}, "r²SCAN-D4 against ωB97M-V": {"on_each_member's_sign": {"agree": 2, "disagree": 0}, "on_each_pair's_order": {"agree": 1, "disagree": 0}, "mean_difference": 1.7, "mean_absolute_difference_as_percent_of_the_mean_size": 20.1, "mean_absolute_difference_in_changes_between_members_as_percent_of_their_mean_size": 26.1}, "LC-ωPBE-D3(BJ) against ωB97M-V": {"on_each_member's_sign": {"agree": 2, "disagree": 0}, "on_each_pair's_order": {"agree": 1, "disagree": 0}, "mean_difference": 0.05, "mean_absolute_difference_as_percent_of_the_mean_size": 0.6, "mean_absolute_difference_in_changes_between_members_as_percent_of_their_mean_size": 4.3}, "CCSD(T) against ωB97M-V": {"on_each_member's_sign": {"agree": 2, "disagree": 0}, "on_each_pair's_order": {"agree": 1, "disagree": 0}, "mean_difference": 1.2, "mean_absolute_difference_as_percent_of_the_mean_size": 14.2, "mean_absolute_difference_in_changes_between_members_as_percent_of_their_mean_size": 43.5}}}, {"quantity": "the product's shortest bond from the centre to that ligand, in Å", "methods_and_checks": ["B3LYP-D4 in C-PCM water, with no outer waters. Each species' form was chosen by ωB97M-V, allowing for outer waters, and so needn't be its lowest without them, or in another method."], "members": [{"member": "n = 1", "note": "In [Au(C₂H₃O₂)(H₂O)].", "B3LYP-D4": 2.025}, {"member": "n = 2", "note": "In [Au(C₂H₃O₂)₂]⁻.", "B3LYP-D4": 2.04}]}]}